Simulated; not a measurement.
{"molecule": "WHF2", "what": "How difluorohydridotungsten ionises, takes up an electron and breaks into ions, in the gas", "formula": "HF2W", "about": "Each species is calculated as one molecule in vacuum, in its lowest form found. Molecules are chosen to fill series, and some have never been made.", "series": ["The ions of MHF2, in the gas", "The ions of WF2X, in the gas", "The ions of WHX2, in the gas", "The ions of WHₙF2, in the gas", "The ions of WH₃₋ₙFₙ, in the gas", "The ions of WHFₙ, in the gas", "Ions by the loss of H from MHF2, in the gas", "Ions by the loss of X from WF2X, in the gas", "Ions by the loss of H from WHX2, in the gas", "Ions by the loss of H from WH₃₋ₙFₙ, in the gas", "Ions by the loss of H from WHFₙ, in the gas", "Ions by the loss of F from MHF2, in the gas", "Ions by the loss of F from WF2X, in the gas", "Ions by the loss of X from WHX2, in the gas", "Ions by the loss of F from WHₙF2, in the gas", "Ions by the loss of F from WH₃₋ₙFₙ, in the gas", "Ions by the loss of F from WHFₙ, in the gas"], "method": {"program": "PySCF 2.15.1, with density fitting. Our own code converges most of its orbitals, by direct minimisation, moves the atoms, and does some of its sums in a faster order.", "structures": "Relaxed in ωB97X-D3(BJ) and def2-TZVP (def2-SVP on C and H past 12 atoms), with core potentials beyond Kr, and with diffuse s and p functions for an anion. Differences of its forces gave the harmonic vibrations. Hirshfeld's charges and spins rest on spherical, spin-restricted Hartree–Fock atoms in their ground configurations, with fractional fillings.", "search": "A neutral's shapes, conformers and spins were searched with the learned potential OrbMol-v2, and then with DFT. Each ion was relaxed in its likely spins, first in def2-SVP, from the neutral's structure, from forms that the potential proposed and, with up to 8 atoms, from stretched and bent ones. It's the lowest form that any start reached, even if its bonds changed. Other isomers weren't searched for, and may lie lower.", "energies": "Differences of single points on those structures, with all electrons and scalar relativity (X2C), in x2c-TZVPPall with diffuse s, p and d functions (on H, x2c-TZVPall with a diffuse s). Each electronic state is the lowest found in ωB97X-D3(BJ), and the other methods start from it. Open shells are unrestricted, and so is a singlet where that was found to lower it. The main method is ωB97M-V, whose VV10 term is added after convergence, and B2GP-PLYP is a double hybrid. Each species has the spin that is lowest in ωB97M-V, unless all three other functionals put another lower. PBE0, and r²SCAN more so, tend to spread a hole or an extra electron too widely, which makes such ions too stable. An anion counts only if it holds its electron, in ωB97M-V and at its own structure, since the energy of one that doesn't depends on the basis.", "CCSD(T)": "On BHandHLYP's determinant of the same state, in x2c-QZVPPall with diffuse s to f functions (on H, x2c-TZVPPall with diffuse s and p). The empty orbitals are cut to the natural ones with fillings over about 10⁻⁴, and MP2 adds the rest. The valence is correlated, with the outer core of groups 1 to 12 and the filled d shell of groups 13 and 14. It isn't extrapolated to a complete basis.", "shared_terms": "Every method's value includes the same spin–orbit shift, from two-component X2C with Boettger's screening, in a split-valence basis, with 30% exact and 70% non-collinear Slater exchange, whose spin part is scaled where a transition metal's spin would otherwise change. In tests that scaling itself lowered a state by up to 0.14 eV (2% of an ionisation energy), and which states had it isn't recorded. The shift can also miss much of a degenerate level's lowering, which matters most in small radicals of heavy metals. Adiabatic values and thresholds are for 0 K, with the same unscaled zero-point energies. Vertical ones have none. An affinity is positive where the anion lies below the neutral.", "neutrals_whose_search_was_refined_in_PBE0-D3(BJ)_in_dft": ["WF2"]}, "checks_against_measurements": ["On 24 measured vertical ionisation energies of transition metals' compounds (d⁰ and d¹⁰ halides and oxides, metallocenes and two carbonyls), ωB97M-V is off by a mean of 0.22 eV (2.3%), which passes the limit of 5% that was set beforehand, as do its trends. It had no case like this one, so this counts as unchecked.", "On 23 measured adiabatic ionisation energies of transition metals' compounds (small oxides, carbonyls, Cp compounds and three monofluorides), ωB97M-V is off by a mean of 0.22 eV (2.9%), which passes the limit of 5% that was set beforehand, as do its trends. It had no case like this one, so this counts as unchecked.", "On 36 measured adiabatic electron affinities of transition metals' compounds (mostly oxides and carbonyls, with only two halides), ωB97M-V is off by a mean of 0.20 eV (9.8%), which passes the limit of 12% that was set beforehand, as do its trends. It had no case like this one, so this counts as unchecked.", "On 14 measured vertical detachment energies (two thirds of them of metal halides' closed-shell anions), ωB97M-V is off by a mean of 0.13 eV (2.7%), but that is too few to judge. It gave no value for 1 more. Its mean signed error is -2.0%, and its largest is 0.22 eV. Its differences between related molecules are 17% off, and 5 of the 5 that are clearly not zero have the right sign. The other methods' mean errors are PBE0-D3(BJ) 11.1% on 14, r²SCAN-D4 15.0% on 14, B2GP-PLYP-D3(BJ) 5.4% on 14, CCSD(T) 1.2% on 14.", "On 16 measured thresholds of dissociative ionisation (of halomethanes, three hydrides and three carbonyls), ωB97M-V is off by a mean of 0.25 eV (2.1%), which passes the limit of 3% that was set beforehand, as do its trends. It had no case like this one, so this counts as unchecked.", "Vertical affinities and the other thresholds have no check of their own."], "check_of_the_search": "120 of these molecules, of up to 25 atoms, were drawn at random and calculated again from other starts, with twice the search. Of 63 main-group ones, 59 kept their ionisation energies and adiabatic affinity within 0.05 eV (about 0.5% of an ionisation energy), and in 1 a value changed by over 0.2 eV or only one search found the ion. Of 57 with a transition metal, 54 kept their ionisation energies and adiabatic affinity within 0.05 eV (about 0.5% of an ionisation energy), and in none a value changed by over 0.2 eV or only one search found the ion.", "check_in_a_second_code": "Psi4 1.11 repeated ωB97M-V's single points for 56 small molecules drawn at random, from its own first guess and with no search for the electronic state. Of 99 adiabatic ionisation energies and affinities, 88 agree within 0.02 eV (about 0.2% of an ionisation energy, or 1% of an affinity), and 9 differ by over 0.1 eV. In 8 of those Psi4's total energies are the higher, as they would be if it stopped in a higher state. The median difference is 0.3 meV. ", "doubts": ["Some of these results are doubtful; see the notes after them."], "ionisation": {"vertical_ionisation_energy": {"eV": {"ωB97M-V": 8.7, "PBE0-D3(BJ)": 8.75, "r²SCAN-D4": 8.61, "B2GP-PLYP-D3(BJ)": 8.64, "CCSD(T)": 8.66}, "agreement": "They agree on its sign, and span 0.14 eV (2% of ωB97M-V's).", "of_which_eV": {"spin–orbit": -0.04}}, "adiabatic_ionisation_energy": {"eV": {"ωB97M-V": 8.21, "PBE0-D3(BJ)": 8.23, "r²SCAN-D4": 8.12, "B2GP-PLYP-D3(BJ)": 8.14, "CCSD(T)": 8.19}, "agreement": "They agree on its sign, and span 0.11 eV (1% of ωB97M-V's).", "of_which_eV": {"zero-point": 0.03, "spin–orbit": -0.03}}, "the_ion's_relaxation_from_the_neutral's_structure_in_ωB97M-V_eV": -0.53, "the_orbital_that_is_emptied_in_ωB97M-V": {"percent_on": {"W 5d": 80, "F 2p": 16}, "rms_radius_Å": 1.3, "without_that_electron_it_is_a": "triplet"}}, "attachment": {"vertical_electron_affinity": {"eV": {"ωB97M-V": 0.9, "PBE0-D3(BJ)": 0.8, "r²SCAN-D4": 0.84, "B2GP-PLYP-D3(BJ)": 0.91, "CCSD(T)": 0.97}, "agreement": "They agree on its sign, and span 0.17 eV (19% of ωB97M-V's).", "of_which_eV": {"spin–orbit": 0.09}}, "adiabatic_electron_affinity": {"eV": {"ωB97M-V": 1.19, "PBE0-D3(BJ)": 1.01, "r²SCAN-D4": 1.04, "B2GP-PLYP-D3(BJ)": 1.17, "CCSD(T)": 1.23}, "agreement": "They agree on its sign, and span 0.22 eV (18% of ωB97M-V's).", "of_which_eV": {"zero-point": 0.03, "spin–orbit": 0.19}}, "anion's_vertical_detachment_energy": {"eV": {"ωB97M-V": 1.67, "PBE0-D3(BJ)": 1.52, "r²SCAN-D4": 1.52, "B2GP-PLYP-D3(BJ)": 1.65, "CCSD(T)": 1.69}, "agreement": "They agree on its sign, and span 0.17 eV (10% of ωB97M-V's).", "of_which_eV": {"spin–orbit": 0.13}}, "the_ion's_relaxation_from_the_neutral's_structure_in_ωB97M-V_eV": -0.16, "the_extra_electron's_orbital_in_the_relaxed_anion_in_ωB97M-V": {"percent_on": {"W 5d": 55, "W 6s": 40}, "rms_radius_Å": 1.8, "without_that_electron_it_is_a": "quartet"}}, "breaking": {"a_threshold_is": "The least energy that an electron has to bring, for two parts at rest in their lowest forms. An ion can appear later than that, since no barrier or rate of breaking is calculated, and attachment happens only at the molecule's resonances, which aren't calculated either. A negative threshold means that the step gives out energy. To break a bond into neutrals or an ion pair, an electron usually has to excite the molecule first, which can take several eV more than the energy given. Only the breaks that are listed were calculated, and another, such as one within a ligand or the loss of H2 or HX, may need less.", "breaks": [{"parts": [{"species": "WF2", "name": "tungsten difluoride", "spins": {"WF2": "triplet", "WF2⁺": "quartet", "WF2⁻": "quartet"}, "in_ωB97M-V_eV": {"adiabatic ionisation energy": 8.76, "adiabatic electron affinity": 0.95}}, {"species": "H", "name": "hydrogen atom", "spins": {"H": "doublet", "H⁺": "singlet", "H⁻": "singlet"}, "in_ωB97M-V_eV": {"adiabatic ionisation energy": 13.45, "adiabatic electron affinity": 0.76}}], "thresholds": [{"bond dissociation energy at 0 K": "WHF2 → WF2 + H", "eV": {"ωB97M-V": 2.41, "PBE0-D3(BJ)": 2.72, "r²SCAN-D4": 2.93, "B2GP-PLYP-D3(BJ)": 2.44, "CCSD(T)": 2.51}, "agreement": "They agree on its sign, and span 0.52 eV (22% of ωB97M-V's).", "of_which_eV": {"zero-point": -0.17, "spin–orbit": -0.26}}, {"dissociative ionisation": "e⁻ + WHF2 → WF2⁺ + H + 2 e⁻", "eV": {"ωB97M-V": 11.16, "PBE0-D3(BJ)": 11.08, "r²SCAN-D4": 11.06, "B2GP-PLYP-D3(BJ)": 11.0, "CCSD(T)": 11.05}, "agreement": "They agree on its sign, and span 0.16 eV (1% of ωB97M-V's).", "of_which_eV": {"zero-point": -0.16, "spin–orbit": -0.02}, "dissociation_energy_of_WHF2⁺_into_these_in_ωB97M-V_eV": 2.96}, {"dissociative ionisation": "e⁻ + WHF2 → WF2 + H⁺ + 2 e⁻", "eV": {"ωB97M-V": 15.86, "PBE0-D3(BJ)": 16.36, "r²SCAN-D4": 16.54, "B2GP-PLYP-D3(BJ)": 16.01, "CCSD(T)": 16.11}, "agreement": "They agree on its sign, and span 0.68 eV (4% of ωB97M-V's).", "of_which_eV": {"zero-point": -0.17, "spin–orbit": -0.26}, "dissociation_energy_of_WHF2⁺_into_these_in_ωB97M-V_eV": 7.65}, {"dissociative attachment": "e⁻ + WHF2 → WF2⁻ + H", "eV": {"ωB97M-V": 1.46, "PBE0-D3(BJ)": 1.66, "r²SCAN-D4": 1.86, "B2GP-PLYP-D3(BJ)": 1.47, "CCSD(T)": 1.44}, "agreement": "They agree on its sign, and span 0.42 eV (29% of ωB97M-V's).", "of_which_eV": {"zero-point": -0.19, "spin–orbit": -0.03}, "dissociation_energy_of_WHF2⁻_into_these_in_ωB97M-V_eV": 2.65}, {"dissociative attachment": "e⁻ + WHF2 → WF2 + H⁻", "eV": {"ωB97M-V": 1.64, "PBE0-D3(BJ)": 2.14, "r²SCAN-D4": 2.25, "B2GP-PLYP-D3(BJ)": 1.93, "CCSD(T)": 1.79}, "agreement": "They agree on its sign, and span 0.61 eV (37% of ωB97M-V's).", "of_which_eV": {"zero-point": -0.17, "spin–orbit": -0.26}, "dissociation_energy_of_WHF2⁻_into_these_in_ωB97M-V_eV": 2.84}, {"ion pair": "e⁻ + WHF2 → WF2⁺ + H⁻ + e⁻", "eV": {"ωB97M-V": 10.4, "PBE0-D3(BJ)": 10.49, "r²SCAN-D4": 10.38, "B2GP-PLYP-D3(BJ)": 10.5, "CCSD(T)": 10.33}, "agreement": "They agree on its sign, and span 0.17 eV (2% of ωB97M-V's).", "of_which_eV": {"zero-point": -0.16, "spin–orbit": -0.02}}]}, {"parts": [{"species": "WHF", "name": "fluorohydridotungsten", "spins": {"WHF": "quintet", "WHF⁺": "quartet", "WHF⁻": "quartet"}, "in_ωB97M-V_eV": {"adiabatic ionisation energy": 8.26, "adiabatic electron affinity": 1.25}}, {"species": "F", "name": "fluorine atom", "spins": {"F": "doublet", "F⁺": "triplet", "F⁻": "singlet"}, "in_ωB97M-V_eV": {"adiabatic ionisation energy": 17.43, "adiabatic electron affinity": 3.34}}], "thresholds": [{"bond dissociation energy at 0 K": "WHF2 → WHF + F", "eV": {"ωB97M-V": 5.89, "PBE0-D3(BJ)": 5.75, "r²SCAN-D4": 5.9, "B2GP-PLYP-D3(BJ)": 5.91, "CCSD(T)": 5.85}, "agreement": "They agree on its sign, and span 0.16 eV (3% of ωB97M-V's).", "of_which_eV": {"zero-point": -0.08, "spin–orbit": 0.01}}, {"dissociative ionisation": "e⁻ + WHF2 → WHF⁺ + F + 2 e⁻", "eV": {"ωB97M-V": 14.15, "PBE0-D3(BJ)": 14.1, "r²SCAN-D4": 14.23, "B2GP-PLYP-D3(BJ)": 14.15, "CCSD(T)": 14.14}, "agreement": "They agree on its sign, and span 0.13 eV (1% of ωB97M-V's).", "of_which_eV": {"zero-point": -0.06, "spin–orbit": -0.05}, "dissociation_energy_of_WHF2⁺_into_these_in_ωB97M-V_eV": 5.95}, {"dissociative ionisation": "e⁻ + WHF2 → WHF + F⁺ + 2 e⁻", "eV": {"ωB97M-V": 23.32, "PBE0-D3(BJ)": 23.18, "r²SCAN-D4": 23.43, "B2GP-PLYP-D3(BJ)": 23.28, "CCSD(T)": 23.17}, "agreement": "They agree on its sign, and span 0.26 eV (1% of ωB97M-V's).", "of_which_eV": {"zero-point": -0.08, "spin–orbit": 0.02}, "dissociation_energy_of_WHF2⁺_into_these_in_ωB97M-V_eV": 15.11}, {"dissociative attachment": "e⁻ + WHF2 → WHF⁻ + F", "eV": {"ωB97M-V": 4.64, "PBE0-D3(BJ)": 4.75, "r²SCAN-D4": 4.97, "B2GP-PLYP-D3(BJ)": 4.78, "CCSD(T)": 4.59}, "agreement": "They agree on its sign, and span 0.38 eV (8% of ωB97M-V's).", "of_which_eV": {"zero-point": -0.1, "spin–orbit": -0.18}, "dissociation_energy_of_WHF2⁻_into_these_in_ωB97M-V_eV": 5.83}, {"dissociative attachment": "e⁻ + WHF2 → WHF + F⁻", "eV": {"ωB97M-V": 2.55, "PBE0-D3(BJ)": 2.53, "r²SCAN-D4": 2.62, "B2GP-PLYP-D3(BJ)": 2.55, "CCSD(T)": 2.5}, "agreement": "They agree on its sign, and span 0.12 eV (5% of ωB97M-V's).", "of_which_eV": {"zero-point": -0.08, "spin–orbit": 0.02}, "dissociation_energy_of_WHF2⁻_into_these_in_ωB97M-V_eV": 3.75}, {"ion pair": "e⁻ + WHF2 → WHF⁺ + F⁻ + e⁻", "eV": {"ωB97M-V": 10.82, "PBE0-D3(BJ)": 10.88, "r²SCAN-D4": 10.94, "B2GP-PLYP-D3(BJ)": 10.79, "CCSD(T)": 10.8}, "agreement": "They agree on its sign, and span 0.15 eV (1% of ωB97M-V's).", "of_which_eV": {"zero-point": -0.06, "spin–orbit": -0.05}}]}], "notes": ["In ωB97M-V the lowest dissociative ionisation here is e⁻ + WHF2 → WF2⁺ + H + 2 e⁻, at 11.16 eV. It's the lowest in the other methods too.", "In ωB97M-V the lowest dissociative attachment here is e⁻ + WHF2 → WF2⁻ + H, at 1.46 eV. It's the lowest in the other methods too."]}, "structures": [{"species": "WHF2", "spin": "quartet", "⟨S²⟩_in_ωB97M-V": 3.76, "spins_relaxed": ["doublet", "quartet"], "electronic_energies_of_other_low_spins_over_this_one_eV": {"doublet": {"ωB97M-V": 0.06, "PBE0-D3(BJ)": 0.26, "r²SCAN-D4": 0.14, "B2GP-PLYP-D3(BJ)": 0.14}}, "starts_relaxed": {"by the learned potential": 34, "by DFT": 10}, "in_ωB97X-D3(BJ)": {"parts": [{"part": "W", "count": 1, "Hirshfeld_charge_e": 0.57, "Hirshfeld_spin": 2.8}, {"part": "H", "count": 1, "distances_Å": {"W–H": 1.723}, "Hirshfeld_charge_e": -0.11, "Hirshfeld_spin": 0.02}, {"part": "F", "count": 2, "distances_Å": {"W–F": 1.873}, "Hirshfeld_charge_e": -0.23, "Hirshfeld_spin": 0.09}], "angles_degrees": {"F–W–F": [126], "F–W–H": [117]}, "zero_point_energy_eV": 0.268, "harmonic_wavenumbers_cm⁻¹": "156 174 580 686 726 2006", "atoms_Å": "W 0.000 0.000 0.000; H -0.363 0.788 -1.488; F -1.367 -0.071 1.279; F 1.728 -0.698 0.188"}}, {"species": "WHF2⁺", "spin": "triplet", "⟨S²⟩_in_ωB97M-V": 2.01, "spins_relaxed": ["singlet", "triplet"], "electronic_energies_of_other_low_spins_over_this_one_eV": {"singlet": {"ωB97M-V": 0.34, "PBE0-D3(BJ)": 0.39, "r²SCAN-D4": 0.25, "B2GP-PLYP-D3(BJ)": 0.36, "note": "This is a mixture of spins (⟨S²⟩ is 1.00 in ωB97M-V), so the pure singlet's gap may differ much. It's probably about twice as large."}}, "starts_relaxed": {"by the learned potential": 44, "by DFT": 16}, "in_ωB97X-D3(BJ)": {"parts": [{"part": "W", "count": 1, "Hirshfeld_charge_e": 1.13, "Hirshfeld_spin": 1.97}, {"part": "H", "count": 1, "distances_Å": {"W–H": 1.678}, "Hirshfeld_charge_e": 0.01, "Hirshfeld_spin": 0.01}, {"part": "F", "count": 2, "distances_Å": {"W–F": 1.784}, "Hirshfeld_charge_e": -0.07, "Hirshfeld_spin": 0.01}], "angles_degrees": {"F–W–F": [144], "F–W–H": [108]}, "zero_point_energy_eV": 0.296, "harmonic_wavenumbers_cm⁻¹": "155 168 680 814 819 2145", "atoms_Å": "W 0.000 0.000 0.000; H -0.868 0.293 -1.406; F 1.644 0.658 -0.219; F -1.076 -0.844 1.146"}}, {"species": "WHF2⁻", "spin": "triplet", "⟨S²⟩_in_ωB97M-V": 2.01, "spins_relaxed": ["singlet", "triplet", "quintet"], "electronic_energies_of_other_low_spins_over_this_one_eV": {"singlet": {"ωB97M-V": 0.09, "PBE0-D3(BJ)": 0.08, "r²SCAN-D4": 0.05, "B2GP-PLYP-D3(BJ)": 0.08, "note": "This is a mixture of spins (⟨S²⟩ is 0.58 in ωB97M-V), so the pure singlet's gap may differ much."}, "quintet": {"ωB97M-V": 0.22, "PBE0-D3(BJ)": 0.01, "r²SCAN-D4": 0.05, "B2GP-PLYP-D3(BJ)": 0.23}}, "starts_relaxed": {"by the learned potential": 44, "by DFT": 23}, "in_ωB97X-D3(BJ)": {"parts": [{"part": "W", "count": 1, "Hirshfeld_charge_e": -0.17, "Hirshfeld_spin": 1.85}, {"part": "H", "count": 1, "distances_Å": {"W–H": 1.715}, "Hirshfeld_charge_e": -0.18, "Hirshfeld_spin": 0.04}, {"part": "F", "count": 1, "distances_Å": {"W–F": 1.918}, "Hirshfeld_charge_e": -0.32, "Hirshfeld_spin": 0.04}, {"part": "F", "count": 1, "distances_Å": {"W–F": 1.948}, "Hirshfeld_charge_e": -0.34, "Hirshfeld_spin": 0.07}], "angles_degrees": {"F–W–F": [158], "F–W–H": [82, 120]}, "zero_point_energy_eV": 0.238, "harmonic_wavenumbers_cm⁻¹": "76 133 550 567 649 1856", "atoms_Å": "W 0.000 0.000 0.000; H 0.414 1.464 -0.792; F -1.735 -0.224 0.786; F 1.807 -0.473 -0.551"}}], "notes_on_the_results": {"doubts": ["The doublet of WHF2 lies too close to its quartet to be sure of its spin.", "The singlet of WHF2⁻ lies too close to its triplet to be sure of its spin.", "The methods disagree on the spin of WF2: the singlet is lower in r²SCAN-D4, by up to 0.13 eV. The relaxed WF2 is taken as the triplet in every method.", "The methods disagree on the spin of WF2: the quintet is lower in r²SCAN-D4, by up to 0.09 eV. The relaxed WF2 is taken as the triplet in every method.", "The methods disagree on the spin of WF2⁻: the doublet is lower in r²SCAN-D4, by up to 0.04 eV. The relaxed WF2⁻ is taken as the quartet in every method.", "The methods disagree on the spin of WHF⁻: the sextet is lower in PBE0-D3(BJ) and r²SCAN-D4, by up to 0.13 eV. The relaxed WHF⁻ is taken as the quartet in every method."]}, "run_times": ["search over shapes, conformers and spins, with the learned potential OrbMol-v2, 2 runs (3 to 4 atoms): 14 s each on 4 vCPUs (AMD EPYC, Intel Xeon).", "ωB97X-D3(BJ) relaxations of a neutral species, with its vibrations, and its single points in four functionals and with spin–orbit coupling, and its ions at that structure, its Hartree–Fock orbitals and its dipole in small fields, in PySCF, 5 runs (1 to 4 atoms): 6 to 563 s each on 4 vCPUs (AMD EPYC).", "CCSD(T) in a quadruple-zeta basis, in PySCF, 15 runs (3 to 4 atoms): 70 to 387 s each on 8 vCPUs (AMD EPYC, Intel Xeon).", "search over the ions' shapes, conformers and spins, with the learned potential OrbMol-v2, 3 runs (3 to 4 atoms): 23 to 29 s each on 4 vCPUs (AMD EPYC).", "ωB97X-D3(BJ) relaxations of a cation, with its vibrations, and its single points in four functionals and with spin–orbit coupling, in PySCF, 5 runs (1 to 4 atoms): 4 to 355 s each on 4 vCPUs (AMD EPYC).", "ωB97X-D3(BJ) relaxations of an anion, with its vibrations, and its single points in four functionals and with spin–orbit coupling, in PySCF, 5 runs (1 to 4 atoms): 4 to 960 s each on 4 vCPUs (AMD EPYC).", "CCSD(T) in a quadruple-zeta basis, in PySCF, 6 runs (1 atoms): 4 to 8 s each on 4 vCPUs (AMD EPYC)."]}